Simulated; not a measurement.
{"formula": "Mg2NCl", "space_group": "R-3m", "property": "effective masses", "method": {"name": "r²SCAN without spin–orbit coupling or phonons, as the bare bands' conductivity masses, averaged over each edge's carriers at 300 K", "program": "The DFT code and BoltzTraP2 26.3.1", "known_error": "In our tests against HSE06 with spin–orbit coupling, r²SCAN's mean masses were 8% off for the electrons of 12 semiconductors and 13% off for the holes of nine, which were mostly too light."}, "notes": ["A carrier's mass is the harmonic mean over directions.", "The distance to the next band is the least at one k-point, among the states within 0.1 eV of the edge.", "Values are capped at 50 mₑ. A heavier mass is only rough, and the interpolation's noise can make it far too light.", "The remaining notes are on the crystal's structure and ground state.", "The gap in r²SCAN is typically 20 to 30% too narrow, by our tests."], "values": {"electron_mass_mₑ": 0.27, "electron_masses_by_direction_mₑ": {"in the ab plane": 0.31, "along c": 0.22}, "electron_density_of_states_mass_mₑ": 0.27, "effective_density_of_conduction_states_at_300_K_per_cm3": 3.6e+18, "conduction_bottom_at": "Γ", "distance_to_the_next_conduction_band_eV": 2.92, "hole_mass_mₑ": 1.8, "hole_masses_by_direction_mₑ": {"in the ab plane": 1.2, "along c": "over 50"}, "hole_density_of_states_mass_mₑ": 5.0, "effective_density_of_valence_states_at_300_K_per_cm3": 2.8e+20, "valence_top_at": "Γ", "distance_to_the_next_valence_band_eV": 0.0}, "structure": {"cell": {"a": 3.293, "c": 17.817}, "sites": [["Mg", "6c", 0, 0, 0.2771], ["N", "3a", 0, 0, 0], ["Cl", "3b", 0, 0, 0.5]], "relaxed_in": "r²SCAN", "starting_structure": "a calculated one from the Materials Project"}, "ground_state": {"method": "r²SCAN", "program": "dft", "energy_above_hull_meV_per_atom": 5, "magnetic_order": "none"}, "notes_on_the_results": {"notes": ["Holes, whose edge lies at Γ: 1.22 mₑ in the ab plane and 57 along c, with a harmonic mean of 1.81. Their density-of-states mass, with all bands and valleys, is 4.97 mₑ. Two bands meet at the edge, to within 5 meV."]}, "run_times": {"this_property": ["r²SCAN single point with band energies, 6 runs (4 atoms, 196 k-points): from 7 s (bands at 1 k-point) to 12 s (bands at 320 k-points) on 4 vCPUs (Intel Xeon), summing to 62 s.", "BoltzTraP2, band interpolation and Boltzmann transport (4 atoms, 3 bands, 516 irreducible k-points): 9 s on 4 vCPUs (Intel Xeon).", "Together these used 4.7 vCPU-minutes."]}}